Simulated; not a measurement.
{"formula": "LaRh2GaSb", "space_group": "P4/nmm", "property": "Bader charges", "method": {"name": "r²SCAN, with Bader's analysis of the density", "program": "our DFT code", "known_error": "In our tests on over 100 crystals, our DFT code's and VASP's mean charges of an element differed by 0.01 e in the median, and by about 0.3 e at most, in perchlorates, where our DFT code's match a calculation with all the electrons."}, "notes": ["Sites are numbered by element in the order of the structure's list, and are given only where an element's atoms differ by 0.05 e or more.", "A Bader charge is not an oxidation state: in a salt it's usually smaller, and in an alloy it also counts how the atoms share the space.", "Our own script averages the atoms' charges, and gives any maximum of the density on a bond between two like atoms of a non-metal or metalloid to those atoms.", "Electrons between the atoms, as in an electride, count as an atom's unless the density has a maximum there.", "The values leave out spin–orbit coupling."], "values": {"mean_charges_e": {"La": 1.58, "Rh": -0.87, "Ga": 0.19, "Sb": -0.03}, "charges_of_unlike_sites_e": {"Rh1": -0.62, "Rh2": -1.12}, "mean_basin_volumes_Å3": {"La": 21.7, "Rh": 21.0, "Ga": 15.4, "Sb": 22.0}}, "structure": {"origin_choice": 2, "cell": {"a": 4.374, "c": 10.574}, "sites": [["La", "2c", 0.25, 0.25, 0.2608], ["Rh", "2a", 0.75, 0.25, 0], ["Rh", "2c", 0.25, 0.25, 0.6158], ["Ga", "2b", 0.75, 0.25, 0.5], ["Sb", "2c", 0.25, 0.25, 0.8608]], "relaxed_in": "r²SCAN", "starting_structure": "a calculated one from the Open Quantum Materials Database"}, "ground_state": {"method": "r²SCAN", "program": "our DFT code", "energy_above_hull_meV_per_atom": 50, "magnetic_order": "none"}, "run_times": {"this_property": ["Our DFT code, r²SCAN single point with Bader charges (10 atoms, 432 k-points): 32 s on 4 vCPUs (AMD EPYC)."]}}